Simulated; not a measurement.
{"formula": "NaAgBiCl6", "space_group": "C2/c", "property": "magnetic ground state among collinear orders", "method": {"name": "r²SCAN+rVV10", "program": "dft", "known_error": "On insulators without a U in our tests, it told rightly whether a magnet has a net moment or is an antiferromagnet in 124 of 135, missed measured ordered moments by 0.4 μB on average, and gave an order to 9 of 22 that really have none. Its competing phases and elements may have used any of our builds. Put on one zero, their energies agreed within 0.13 meV per atom in nine of ten, but about one magnetic run in fifty ended in another state."}, "notes": ["The moments are spins alone, and a site's is that within a sphere whose radius is about 0.4 of its atom's shortest bond.", "A label such as Cl1 counts that element's sites, in the structure's order.", "The values with spin–orbit coupling rest on a further run, with no atom moved and the spins started along c. All the others leave it out.", "Without a U, the gap in r²SCAN+rVV10 of a compound with moments on an open d shell can be several times too narrow."], "caution": "Some of these results are doubtful; see the notes after them.", "structure": {"cell": {"a": 6.589, "b": 12.011, "c": 12.027, "beta": 92.27}, "sites": [["Na", "4a", 0, 0, 0], ["Ag", "4e", 0, 0.3294, 0.25], ["Bi", "4e", 0, 0.6574, 0.25], ["Cl", "8f", 0.1548, 0.4969, 0.1285], ["Cl", "8f", 0.1611, 0.1758, 0.118], ["Cl", "8f", 0.1938, 0.1738, 0.6294]], "relaxed_in": "r²SCAN+rVV10", "starting_structure": "a calculated one from the Alexandria database"}, "values": {"magnetic_order": "antiferromagnetic", "kind_of_order_is_decided_in_this_method": false, "net_moment_μB_per_formula_unit": 0.0, "site_moments_μB": {"Ag": [0.39, -0.39], "Cl1": [0.05, -0.05], "Cl2": [0.05, -0.05], "Cl3": [0.14, -0.14]}, "with_spin_orbit": {"sizes_of_spin_moments_μB": {"Ag": 0.39}}, "without_it_on_the_same_k_points": {"sizes_of_spin_moments_μB": {"Ag": 0.39}}, "list_of_orders_from_another_structure_or_filling": [{"order": "the ground state's order (spins opposed in none of the Ag–Ag pairs at 6.59 Å, none at 6.85 Å and all at 7.01 Å)", "energy_meV_per_magnetic_atom": -0.8}, {"order": "spins opposed in all of the Ag–Ag pairs at 6.59 Å, half at 6.85 Å and all at 7.01 Å", "energy_meV_per_magnetic_atom": -0.6}, {"order": "spins opposed in none of the Ag–Ag pairs at 6.59 Å, all at 6.85 Å and all at 7.01 Å", "energy_meV_per_magnetic_atom": -0.2}, {"order": "parallel spins", "energy_meV_per_magnetic_atom": 0}]}, "ground_state": {"method": "r²SCAN+rVV10", "program": "dft", "energy_above_hull_meV_per_atom": 34}, "notes_on_the_results": {"notes": ["By their coarse meshes of k-points, the list's energies can be several meV off.", "The runs in the list of orders had another structure, spin state or filling of the orbitals than the ground state, so their energies don't measure the coupling of its spins.", "The crystal's relaxation began in space group P-31c with 18 atoms in the primitive cell, and didn't keep that symmetry.", "The magnetic order is undecided, since the lowest states are too close to rank with confidence. One of them has a net moment of 1.0 μB per formula unit, and the values are for another. Spins are parallel out to 6.85 Å, and opposed in all of the Ag–Ag pairs at 7.01 Å and in all at 7.23 Å. The spins form alternating (001) layers, 6.0 Å apart. With its spins parallel, the net moment is 1.00 μB per formula unit, which counts the spin outside the spheres too.", "This is the lowest state found from 15 collinear starts. The list's distances and energies, per Ag, are from rougher runs with fewer k-points, on one structure close to the final one. With the two compared states relaxed and with the full k-points, this state lies 0.7 meV per Ag below parallel spins. The gap depends on the order: in r²SCAN+rVV10 and on the same k-points, another state, with a net moment of 1.0 μB per formula unit, has a gap that is 0.09 eV narrower. The list leaves out further states, from +0.4 up.", "The starting structure's symmetry leaves electrons in a partly filled degenerate level, so strains that split it were tried too, and led to this state.", "Parallel spins gain 133 meV per Ag on leaving the crystal's symmetry, under which the electrons share a degenerate level's orbitals equally. That comes from filling some of those orbitals rather than others, together with the distortion, and mostly from the filling if the atoms hardly move. The comparison of the orders allows for it."]}}